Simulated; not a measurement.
{"formula": "CsLu7S11", "space_group": "Cmce", "property": "relaxed structure and ground state", "method": {"name": "AM05", "program": "VASP 6.6.1", "in_general": "The crystal is relaxed with density functional theory in VASP, a plane-wave PAW code, using AM05, a GGA functional, with spin. DFT starts from a learned potential's guess (PET-MAD or PET-OMat) where that lies near the starting structure, and from the starting structure too where the guess goes far. A few collinear magnetic orders are tried wherever a moment survives, and the relaxation keeps the starting symmetry unless such an order lowers it. All this is at 0 K, for perfectly ordered crystals, without zero-point energy, spin–orbit coupling, a Hubbard U or long-range dispersion forces. VASP gives the energies, forces and stresses, and our own optimiser moves the atoms and the cell, with the stress corrected for the finite cutoff."}, "values": {"volume_Å3_per_atom": 24.78, "density_g_per_cm3": 6.03, "band_gap_eV": 1.73, "least_direct_gap_eV": 1.83, "magnetic_order": "none"}, "structure": {"cell": {"a": 15.191, "b": 13.269, "c": 18.684}, "sites": [["Cs", "8f", 0, 0.0882, 0.0961], ["Lu", "8c", 0.25, 0.25, 0], ["Lu", "8d", 0.3771, 0, 0], ["Lu", "8f", 0, 0.0958, 0.6751], ["Lu", "16g", 0.1273, 0.1739, 0.3271], ["Lu", "16g", 0.2447, 0.0801, 0.8409], ["S", "8e", 0.25, 0.2627, 0.25], ["S", "8f", 0, 0.074, 0.4094], ["S", "8f", 0, 0.2385, 0.2475], ["S", "16g", 0.1262, 0.161, 0.5824], ["S", "16g", 0.1293, 0.1732, 0.9161], ["S", "16g", 0.1297, 0.0026, 0.7449], ["S", "16g", 0.2434, 0.0857, 0.4178]], "relaxed_in": "AM05", "starting_structure": "a measured one from the Crystallography Open Database", "before_relaxation": {"space_group": "Cmce", "cell": {"a": 15.228, "b": 13.357, "c": 18.777}, "sites": [["Cs", "8f", 0, 0.0896, 0.0911], ["Lu", "8c", 0.25, 0.25, 0], ["Lu", "8d", 0.3768, 0, 0], ["Lu", "8f", 0, 0.0969, 0.6758], ["Lu", "16g", 0.1271, 0.1743, 0.3265], ["Lu", "16g", 0.2432, 0.0795, 0.8411], ["S", "8e", 0.25, 0.2638, 0.25], ["S", "8f", 0, 0.0742, 0.4089], ["S", "8f", 0, 0.2363, 0.246], ["S", "16g", 0.1264, 0.1603, 0.5821], ["S", "16g", 0.1277, 0.1727, 0.9165], ["S", "16g", 0.1295, 0.0023, 0.7449], ["S", "16g", 0.2438, 0.0862, 0.4177]]}}, "measured": ["Measured at an unlisted temperature: a = 15.228 Å, b = 13.357 Å and c = 18.777 Å (Lin et al., Inorganic Chemistry, 2012; COD 4328906). The relaxed volume is 1.4% smaller. In the measured cell, the relaxed fractional coordinates put every atom within 0.10 Å of its measured place. One Cs atom's nearest Cs in the measured crystal lies at 4.18 Å, and in the relaxed one those two lie 4.29 Å apart. Either the calculation or the measurement may be at fault, since published coordinates are often much less sure than the cell."], "notes_on_the_results": {"notes": ["Relaxed CsLu₇S₁₁: space group Cmce, 76 atoms in the primitive cell, 24.78 Å³ per atom, 6.03 g/cm³", "Neighbours: Cs has 11 S at 3.46 to 4.05 Å. Lu1, Lu2, Lu3 and Lu4 have 6 S at 2.58 to 2.80 Å [LuS₆ octahedron, angles 83 to 98°]. Lu5 has 6 S at 2.56 to 2.71 Å [LuS₆ octahedron, angles 84 to 99°]. S1 has 4 Lu (2 at 2.63 and 2 at 2.69 Å). S2 has 5 Lu (2 at 2.71, 1 at 2.75 and 2 at 2.80 Å). S3 has 3 Lu (1 at 2.58 and 2 at 2.59 Å) and 1 Cs at 3.46 Å. S4 and S6 have 4 Lu at 2.63 to 2.72 Å and 1 Cs at 3.76 to 3.85 Å. S5 has 3 Lu (1 at 2.56 and 2 at 2.62 Å) and 2 Cs at 3.99 and 4.05 Å. S7 has 4 Lu at 2.63 to 2.71 Å and 1 Cs at 3.91 Å. The shortest Lu–Lu distance is 3.40 Å.", "Elemental S couldn't be calculated in AM05, so there is no formation energy.", "Magnetism: no moments survive from a start with parallel spins.", "Band gap (AM05): 1.73 eV, indirect, from Γ to the zone-boundary point k = (1, 0, 0). The least direct gap is 1.83 eV, at the zone-boundary point k = (1, 0, 0). Here k is in the reciprocal axes of the conventional cell."]}, "run_times": {"this_calculation": ["The learned potential PET-MAD, first guess at the structure, which DFT may not use (76 atoms): 10 s on 4 vCPUs (Intel Xeon).", "VASP, AM05 single point, 2 runs (76 atoms): 37 min (4 k-points, spin-polarised, light settings) and 51 min (16 k-points) on 32 vCPUs (Intel Xeon).", "The learned potential PET-OMat, finite-difference Hessian to precondition DFT's relaxation, 2 runs (76 atoms): 22 to 31 s each on 4 vCPUs (AMD EPYC).", "VASP, AM05 relaxation, 2 runs (76 atoms): 81 min (16 k-points, 3 steps) and 3.7 h (4 k-points, 9 steps) on 32 vCPUs.", "VASP, AM05 single point with band energies (76 atoms, 8 k-points, bands at 20 k-points): 72 min on 32 vCPUs (Intel Xeon).", "Together these used 246 vCPU-hours."]}}